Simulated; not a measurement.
{"formula": "WMo3Te2Se6", "space_group": "P-6m2", "property": "band gap under pressure", "method": {"name": "r²SCAN+rVV10, from cells of slightly less and more volume with the shape and atoms relaxed, at 0 K", "program": "dft", "known_error": "In our tests of r²SCAN on nine mostly stiff crystals without moments, the gap's dE/d ln V was on average 1.0 eV from the measured one and its dE/dP 7 meV per GPa, though a soft crystal's error per GPa can be many times that."}, "notes": ["Its molecules, chains or layers are only weakly bound to one another, so the modulus, and any slope per GPa, is rough.", "The slopes leave out spin–orbit coupling, which can change them.", "The remaining notes are on the crystal's structure and ground state.", "Without spin–orbit coupling, a narrow gap in r²SCAN+rVV10 of a compound of Sb, Te, Hg or Tl can be too wide as well as too narrow.", "With spin–orbit coupling a gap in r²SCAN+rVV10 is usually too narrow, so it needn't be nearer the real one than the gap without."], "caution": "The crystal's structure or ground state is in some doubt; see the notes after the results.", "values": {"gap_slope_with_pressure_meV_per_GPa": 59.3, "gap_slope_with_log_volume_eV": -2.24, "least_direct_gap_slope_with_log_volume_eV": -2.24, "hydrostatic_bulk_modulus_GPa": 37.8}, "structure": {"cell": {"a": 3.362, "c": 26.747}, "sites": [["W", "1a", 0, 0, 0], ["Mo", "1b", 0, 0, 0.5], ["Mo", "2h", "1/3", "2/3", 0.2572], ["Te", "2h", "1/3", "2/3", 0.07], ["Se", "2g", 0, 0, 0.1959], ["Se", "2g", 0, 0, 0.3184], ["Se", "2h", "1/3", "2/3", 0.4387]], "relaxed_in": "r²SCAN+rVV10", "starting_structure": "a calculated one from the Alexandria database"}, "ground_state": {"method": "r²SCAN+rVV10", "program": "dft", "energy_above_hull_meV_per_atom": 44, "band_gap_eV": 0.62, "band_gap_with_spin_orbit_eV": 0.4, "magnetic_order": "none"}, "notes_on_the_results": {"notes": ["With 2% less and more volume (steps of 0.02 in ln V), and the shape and atoms relaxed, the pressure changes by +0.85 and −0.66 GPa, which is a bulk modulus of 37.8 GPa. Each 1% of volume changes a by 0.13% and c by 0.74%.", "The r²SCAN+rVV10 gap changes by +45 meV when squeezed and by −45 meV when stretched, so dE/d ln V is −2.24 eV and dE/dP is 59.3 meV per GPa.", "The gap stays direct, so the least direct gap has nearly the same slope.", "The remaining notes are on the crystal's structure and ground state.", "Another structure of this formula, one from the Materials Project in space group P-6m2 too but with its atoms arranged differently, lies 20 meV per atom below the crystal."]}, "run_times": {"this_property": ["r²SCAN+rVV10 relaxation in a fixed cell, 5 runs (12 atoms, 242 k-points): from 8 s (1 step) to 20 s (2 steps) on 16 vCPUs, summing to 82 s.", "r²SCAN+rVV10 single point with band energies, 3 runs (12 atoms, 162 k-points): from 8 s (bands at 33 k-points) to 14 s (bands at 32 k-points) on 16 vCPUs, summing to 34 s.", "Together these used 31 vCPU-minutes."]}}